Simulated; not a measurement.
{"formula": "CsRb2TlCl4", "space_group": "P2/m", "property": "phonon spectrum", "method": {"name": "harmonic phonons by finite displacements in r²SCAN+rVV10", "program": "The DFT code for the forces and phonopy 4.13 for the interpolation, with our own scripts for the force constants and sums", "known_error": "In our tests of r²SCAN on insulators without moments, the highest optical frequency at Γ, without any longitudinal shift, was typically 1.3% from the measured one (91 crystals) and the entropy at 298 K 1.2% (62), with nine in ten within about 6 and 4%, but one soft polar mode was 30% too low."}, "notes": ["The force constants are from frozen waves at 12 distinct wavevectors, on a superlattice that is at least 16 Å across.", "The LO–TO splitting is from Born charges and ε∞ found by perturbation theory with r²SCAN.", "The optical frequencies at Γ are without the shift of the longitudinal modes.", "The sums over the modes are given whether or not the crystal survives to each temperature, and leave out anharmonicity and thermal expansion.", "An instability between the calculated wavevectors could be missed, as could a weak one to a uniform strain.", "The Debye temperature is that of a Debye spectrum with the same mean frequency, and can lie far from the usual one, which rests on the sound waves.", "The dispersion's lines are in the reciprocal axes of the conventional cell, and run from Γ up to the wave that doubles the primitive cell. A point with * is interpolated, which is least sure for the lowest branches, and can make a real mode imaginary. At ζ = 0 the longitudinal modes have their shift for that direction.", "Wavevectors q are in the reciprocal axes of the conventional cell.", "The vibrations are calculated without spin–orbit coupling, which can shift them with such heavy atoms.", "The remaining notes are on the crystal's structure and ground state.", "Without spin–orbit coupling, the gap in r²SCAN+rVV10 of a halide of Tl or Pb is typically about 10% too narrow.", "With spin–orbit coupling a gap in r²SCAN+rVV10 is usually too narrow, so it needn't be nearer the real one than the gap without."], "structure": {"cell": {"a": 8.059, "b": 4.658, "c": 8.1, "beta": 109.34}, "sites": [["Cs", "1a", 0, 0, 0], ["Rb", "1f", 0, 0.5, 0.5], ["Rb", "1g", 0.5, 0, 0.5], ["Tl", "1e", 0.5, 0.5, 0], ["Cl", "2m", 0.2591, 0, 0.7478], ["Cl", "2n", 0.2641, 0.5, 0.2594]], "relaxed_in": "r²SCAN+rVV10", "starting_structure": "a calculated one from the Alexandria database"}, "values": {"has_imaginary_modes": false, "highest_frequency_cm-1": 178, "optical_frequencies_at_gamma_cm-1": [26, 26, 33, 43, 54, 57, 70, 86, 90, 94, 94, 94, 95, 96, 130, 133, 138, 140, 140, 145, 157], "highest_longitudinal_frequency_at_gamma_cm-1": 178, "frequencies_at_zone_boundary_cm-1": {"q = (1/2, 0, 1/2)": [18, 19, 21, 21, 32, 33, 37, 58, 65, 70, 81, 88, 90, 94, 94, 96, 129, 130, 135, 140, 140, 146, 151, 155], "q = (1/2, 1/2, 1/2)": [24, 26, 26, 28, 28, 43, 49, 54, 61, 72, 88, 88, 91, 94, 95, 96, 96, 130, 132, 137, 144, 144, 145, 156], "q = (0, 0, 1/2)": [25, 31, 40, 43, 44, 46, 54, 56, 56, 61, 68, 74, 76, 82, 104, 105, 120, 132, 136, 136, 139, 142, 165, 171], "q = (1/2, 0, 0)": [25, 32, 40, 42, 43, 46, 54, 56, 62, 68, 69, 71, 75, 76, 103, 105, 122, 132, 136, 137, 139, 142, 166, 167], "q = (0, 1/2, 0)": [27, 33, 36, 41, 43, 44, 44, 49, 69, 71, 79, 88, 89, 92, 94, 96, 106, 130, 132, 140, 144, 144, 146, 151], "q = (0, 1/2, 1/2)": [30, 37, 40, 45, 47, 54, 62, 65, 66, 69, 70, 75, 76, 77, 99, 103, 107, 129, 135, 136, 142, 142, 148, 151], "q = (1/2, 1/2, 0)": [32, 34, 38, 50, 54, 56, 56, 57, 63, 68, 69, 76, 81, 83, 97, 104, 107, 129, 134, 135, 142, 142, 148, 152]}, "dispersion_cm-1": {"(ζ, 0, 0)": {"ζ = 0": [0, 0, 0, 26, 27, 33, 44, 56, 58, 70, 86, 92, 94, 94, 95, 96, 115, 129, 133, 138, 140, 144, 157, 176], "ζ = 1/8*": [11, 11, 14, 28, 31, 34, 44, 57, 58, 69, 84, 89, 89, 92, 98, 99, 116, 130, 133, 138, 140, 144, 157, 175], "ζ = 1/4*": [19, 21, 26, 33, 37, 39, 44, 57, 60, 65, 80, 83, 84, 86, 100, 103, 117, 131, 134, 138, 140, 143, 159, 174], "ζ = 3/8*": [24, 29, 36, 39, 42, 43, 49, 59, 59, 64, 75, 77, 78, 78, 102, 105, 120, 131, 136, 137, 139, 142, 163, 171], "ζ = 1/2": [25, 32, 40, 42, 43, 46, 54, 56, 62, 68, 69, 71, 75, 76, 103, 105, 122, 132, 136, 137, 139, 142, 166, 167]}, "(0, ζ, 0)": {"ζ = 0": [0, 0, 0, 26, 27, 43, 43, 54, 57, 70, 86, 90, 94, 94, 95, 96, 115, 129, 133, 138, 140, 145, 157, 176], "ζ = 1/8*": [8, 19, 23, 33, 38, 42, 48, 53, 57, 69, 83, 85, 89, 91, 93, 103, 116, 132, 133, 134, 139, 145, 155, 174], "ζ = 1/4": [17, 30, 37, 40, 47, 51, 52, 56, 60, 71, 74, 75, 85, 90, 91, 105, 114, 130, 134, 136, 140, 145, 151, 167], "ζ = 3/8*": [25, 30, 40, 41, 42, 48, 49, 56, 67, 68, 78, 83, 84, 90, 92, 102, 108, 130, 131, 138, 143, 146, 147, 157], "ζ = 1/2": [27, 33, 36, 41, 43, 44, 44, 49, 69, 71, 79, 88, 89, 92, 94, 96, 106, 130, 132, 140, 144, 144, 146, 151]}, "(0, 0, ζ)": {"ζ = 0": [0, 0, 0, 26, 26, 33, 45, 54, 60, 70, 89, 91, 94, 94, 95, 96, 116, 129, 133, 138, 140, 143, 157, 178], "ζ = 1/8*": [10, 11, 13, 28, 30, 34, 45, 53, 61, 69, 87, 88, 89, 93, 97, 99, 116, 130, 133, 138, 140, 143, 158, 177], "ζ = 1/4*": [19, 20, 26, 33, 37, 38, 46, 52, 62, 65, 81, 83, 84, 88, 101, 103, 117, 131, 134, 138, 140, 143, 160, 175], "ζ = 3/8*": [24, 28, 36, 39, 42, 46, 48, 53, 60, 63, 73, 77, 78, 84, 103, 105, 119, 131, 135, 137, 140, 142, 163, 173], "ζ = 1/2": [25, 31, 40, 43, 44, 46, 54, 56, 56, 61, 68, 74, 76, 82, 104, 105, 120, 132, 136, 136, 139, 142, 165, 171]}}, "density_of_states": {"bin_width_cm-1": 10, "percent_of_modes": [0, 1, 6, 9, 10, 8, 5, 8, 9, 7, 4, 2, 2, 12, 10, 4, 2, 0]}, "mean_frequency_cm-1": 87, "mean_frequency_by_element_cm-1": {"Cs": 61, "Rb": 75, "Tl": 38, "Cl": 112}, "debye_temperature_of_the_mean_frequency_K": 167, "widest_gap_cm-1": 0, "zero_point_energy_meV_per_atom": 16.2, "vibrational_free_energy_meV_per_atom": {"50 K": 14, "100 K": 4, "200 K": -31, "298 K": -78, "600 K": -266, "1000 K": -576}, "vibrational_entropy_J_per_K_mol_atoms": {"50 K": 11.9, "100 K": 24.9, "200 K": 40.8, "298 K": 50.5, "600 K": 67.8, "1000 K": 80.5}, "isochoric_heat_capacity_J_per_K_mol_atoms": {"50 K": 15.3, "100 K": 21.5, "200 K": 24.0, "298 K": 24.5, "600 K": 24.8, "1000 K": 24.9}, "isochoric_specific_heat_at_298_K_J_per_g_K": 0.301, "mean_on_site_force_constant_N_per_m": {"Cs": 38, "Rb": 33, "Tl": 20, "Cl": 29}, "rms_displacement_along_one_axis_at_298_K_Å": {"Cs": 0.178, "Rb": 0.18, "Tl": 0.195, "Cl": 0.195}, "rms_displacement_along_one_axis_at_0_K_Å": {"Cs": 0.052, "Rb": 0.057, "Tl": 0.05, "Cl": 0.072}, "rms_displacement_by_axis_at_298_K_Å": {"Cs": {"a": 0.184, "b": 0.177, "c": 0.176}, "Rb": {"a": 0.182, "b": 0.173, "c": 0.186}, "Tl": {"a": 0.192, "b": 0.196, "c": 0.199}, "Cl": {"a": 0.199, "b": 0.193, "c": 0.2}}}, "ground_state": {"method": "r²SCAN+rVV10", "program": "dft", "energy_above_hull_meV_per_atom": 31, "magnetic_order": "none"}, "notes_on_the_results": {"notes": ["The zone's boundary is listed only where a wave doubles the cell. The softest mode there has 57% of its kinetic energy on Tl, 22% on Cl and 21% on Rb.", "The spectrum has no gap wider than 6 cm⁻¹."]}, "run_times": {"this_property": ["r²SCAN+rVV10 single point, 25 runs (8 atoms, 64 k-points): 11 to 34 s each on 4 vCPUs (Intel Xeon), summing to 10 min.", "r²SCAN+rVV10 single point, 78 runs: from 5 s (16 atoms, 32 k-points) to 36 s (32 atoms, 16 k-points) on 16 vCPUs, summing to 22 min.", "r²SCAN DFPT permittivity and Born charges with their ground state (8 atoms, 32 k-points, further k-points of its own for the field's response): 38 s on 16 vCPUs (Intel Xeon).", "phonopy, phonon spectrum and thermal properties from given force constants (8 atoms): 3 s on 4 vCPUs (AMD EPYC).", "phonopy, phonon density of states from given force constants (8 atoms): 3 s on 4 vCPUs (AMD EPYC).", "phonopy, phonon dispersion from given force constants (8 atoms): 3 s on 4 vCPUs (AMD EPYC).", "Together these used 6.7 vCPU-hours."]}}